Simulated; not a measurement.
{"formula": "BaMg5Zn2", "space_group": "Immm", "property": "relaxed structure and formation energy", "method": {"name": "r²SCAN", "program": "dft", "known_error": "On alloys and other crystals with few anions or none in our tests, it missed measured formation enthalpies by 0.05 eV per atom and volumes by 1.5% on average. Its competing phases and elements may have used any of our builds. Put on one zero, their energies agreed within 0.13 meV per atom in nine of ten, but about one magnetic run in fifty ended in another state."}, "notes": ["A learned potential took the relaxation's first steps, and DFT finished it. No distortion of lower symmetry was looked for, except any that an order of spins or orbitals brings, so the crystal may be unstable against one.", "The hull is built from a list of measured and predicted phases of these elements, in the same method. Most of those were relaxed by a learned potential and then loosely by DFT, which in a few left the potential's cell as it was.", "The states at the Fermi level are averaged over about 0.1 eV.", "A label such as Mg1 counts that element's sites, in the structure's order.", "The formation energy is relative to bcc Ba, hcp Mg and hcp Zn.", "Our list of phases has no other structure of this formula, so none was compared."], "values": {"formation_energy_eV_per_atom": -0.129, "energy_above_hull_meV_per_atom": 5, "cohesive_energy_eV_per_atom": 1.82, "band_gap_eV": 0.0, "states_at_fermi_level_per_eV_per_atom": 0.48, "unenhanced_sommerfeld_coefficient_mJ_per_K2_per_mol_of_atoms": 1.14, "density_g_per_cm3": 3.24, "volume_Å3_per_atom": 24.98, "magnetic_order": "none", "dimensions_of_bonding": 3, "is_polar": false, "nearest_neighbours_Å": {"Mg–Zn": 2.74, "Ba–Zn": 3.52}, "neighbours": {"Ba": "4 Zn at 3.52 Å and 14 Mg (8 at 3.83, 4 at 4.04 and 2 at 4.13 Å)", "Mg1": "2 Zn at 2.74 Å (180° apart), 8 Mg at 3.20 Å and 2 Ba at 4.13 Å", "Mg2": "3 Zn (1 at 2.79 and 2 at 2.86 Å), 6 Mg at 3.06 to 3.49 Å and 3 Ba (2 at 3.83 and 1 at 4.04 Å)", "Zn": "7 Mg (1 at 2.74, 2 at 2.79 and 4 at 2.86 Å) and 2 Ba at 3.52 Å"}, "lowest_mixture_of_other_formulas": [{"formula": "BaMg9Zn2", "space_group": "I4_1/amd", "share_of_atoms": 0.731, "formation_energy_eV_per_atom": -0.113, "structure_is_from": "Alexandria"}, {"formula": "BaZn5", "space_group": "Cmcm", "share_of_atoms": 0.154, "formation_energy_eV_per_atom": -0.26, "structure_is_from": "the Materials Project"}, {"formula": "BaMg2", "space_group": "P6_3/mmc", "share_of_atoms": 0.115, "formation_energy_eV_per_atom": -0.097, "structure_is_from": "the Materials Project"}], "energy_above_that_mixture_meV_per_atom": 5}, "structure": {"cell": {"a": 4.411, "b": 8.258, "c": 10.97}, "sites": [["Ba", "2a", 0, 0, 0], ["Mg", "2d", 0.5, 0, 0.5], ["Mg", "8l", 0, 0.185, 0.3411], ["Zn", "4j", 0.5, 0, 0.2498]], "relaxed_in": "r²SCAN", "before_relaxation": {"source": "a calculated one from the Open Quantum Materials Database", "space_group": "Immm", "cell": {"a": 4.476, "b": 8.26, "c": 10.885}, "sites": [["Ba", "2a", 0, 0, 0], ["Mg", "2d", 0.5, 0, 0.5], ["Mg", "8l", 0, 0.1854, 0.3426], ["Zn", "4j", 0.5, 0, 0.2483]]}}, "notes_on_the_results": {"notes": ["The relaxed crystal is itself among the listed phases, one from OQMD.", "No moments survive from a start with parallel spins."]}, "run_times": {"relaxation_and_ground_state": ["The learned potential PET-MAD, first guess at the structure, which DFT may not use (8 atoms): 20 s on 4 vCPUs (AMD EPYC).", "r²SCAN single point, 4 runs (8 atoms): from 10 s (192 k-points, light settings) to 25 s (48 k-points, spin-polarised) on 4 vCPUs (AMD EPYC), summing to 75 s.", "r²SCAN relaxation, 2 runs (8 atoms): 16 s (288 k-points, 9 steps) and 19 s (540 k-points, 6 steps) on 16 vCPUs (AMD EPYC).", "r²SCAN single point with band energies (8 atoms, 288 k-points, bands at 193 k-points): 12 s on 16 vCPUs (AMD EPYC).", "Together these used 19 vCPU-minutes."]}}